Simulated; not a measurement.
{"reaction": "Ti(NHtBu)4 → Ti(NH2)(NHtBu)3 + Me2C=CH2", "what": "Loss of an alkene from NHtBu in tetrakis(tert-butylamido)titanium, in the gas", "ligands": {"NHtBu": "tert-butylamido", "NH2": "amido"}, "about": "Each species is calculated as one uncharged molecule in vacuum, in its lowest form found, whatever its form in a real solid, liquid or vapour. Molecules are chosen to fill series, and some have never been made.", "series": ["Loss of an alkene from NHtBu in M(NHtBu)4, in the gas", "Loss of an alkene from X in TiX4, in the gas", "Loss of an alkene from NHtBu in Ti(NHtBu)Z3, in the gas"], "method": {"program": "The DFT code, in Gaussian basis sets, with all electrons and scalar relativity (X2C).", "structures": "Shapes, conformers and spins were searched with the learned potential OrbMol-v2. The lowest few of each spin were then relaxed in PBE0-D3(BJ), which also gave the harmonic vibrations. That used x2c-TZVPPall on C and H, and the energies' basis on other atoms.", "energies": "Single points on those structures, each with a search for lower electronic states, in x2c-TZVPPall (quadruple zeta from K on) with added diffuse functions, and with no counterpoise correction. Open shells are unrestricted, and so is a singlet where that lowers it. Each species has the spin that is lowest in ωB97M-V, which is the main method. ωB97M(2) is a double hybrid.", "thermal_terms": "An ideal gas at 1 bar, of rigid rotors with PBE0-D3(BJ)'s unscaled harmonic vibrations. The entropy of modes under about 100 cm⁻¹ is damped by Grimme's formula. Only one conformer counts, so entropies and free energies of floppy molecules are rough. All the methods share these terms, and the spin–orbit shift.", "charges_and_bond_orders": "Intrinsic charges and spin populations come from the DFT code's own form of intrinsic atomic orbitals, and bond orders are Wiberg–Mayer indices in similar orbitals.", "spin_orbit_coupling": "Only degenerate radicals' first-order lowering is counted, from their PBE0 orbitals, or for a free atom from the DFT code's built-in PBE atom."}, "check_against_measurements": "This kind of step is unchecked, as the check had no such case. On 16 measured enthalpies of reductive elimination (of H2, CH4, SiH4 or a halogen, mostly from groups 13 and 14), ωB97M-V is off by a mean of 11 kJ/mol (3.7%), and passes the marks that were set beforehand.", "check_of_the_search": "Of 139 random reactions that were searched again, with 2.5 times the effort and other random starts, 0 of 263 species and 2 of 32 saddles came out over 4 kJ/mol lower. The largest fall in a barrier was 41 kJ/mol (13%). The reaction enthalpies moved by a mean of 0.1 kJ/mol (0.04%). That leaves out 1 whose repeat hadn't ended.", "products_less_reactants": {"enthalpy_at_298_K_kJ_per_mol": {"ωB97M-V": 67.5, "PBE0-D3(BJ)": 73.4, "r²SCAN-D4": 64.9, "ωB97M(2)": 71.2}, "agreement": "The 4 values agree on its sign. They span 8 kJ/mol, or 13% of ωB97M-V's.", "its_parts_kJ_per_mol": {"ωB97M-V electronic energy": 77.5, "spin–orbit shift": 0.0, "PBE0-D3(BJ) zero-point energy": -12.1, "heating to 298 K": 2.0}, "PBE0-D3(BJ)_entropy_at_298_K_J_per_mol_K": 208, "ωB97M-V_Gibbs_energy_at_1_bar_kJ_per_mol": {"298 K": 6, "500 K": -39, "700 K": -85}, "D3(BJ)_dispersion's_part_of_PBE0's_value_kJ_per_mol": 26.5}, "barrier": {"path": "One step, in the reactant's spin, in which a hydrogen moves from the alkyl group's second carbon to the ligand's donor atom, whose bond to that group breaks. No other mechanism was searched, and one may be faster.", "search": "It's the lowest found in 48 tries with the learned potential OrbMol-v2, refined in PBE0-D3(BJ). Only the potential's own saddle, which lies close by, was followed downhill to both sides.", "check_against_measurements": "This kind of step is unchecked, as the check had no such case. A check on 9 measured activation energies (of β-hydride elimination from alkyls of B, Al and Ga, and of the decay of SiH4, Si2H6 and GeH4) missed its marks, as only 5 gave a saddle in PBE0. With ωB97M-V added for such saddles, 9 of the same cases give one, and ωB97M-V is off by a mean of 10 kJ/mol (6.3%), and most on Si2H6, whose saddle lies under its products. Its changes between like molecules are 83% off, and too few are clear for a verdict.", "from_the_separate_reactants_to_the_saddle_without_tunnelling": {"enthalpy_at_298_K_kJ_per_mol": {"ωB97M-V": 273.5, "PBE0-D3(BJ)": 257.3, "r²SCAN-D4": 249.8, "ωB97M(2)": 269.2}, "agreement": "The 4 values agree on its sign. They span 24 kJ/mol, or 9% of ωB97M-V's.", "its_parts_kJ_per_mol": {"ωB97M-V electronic energy": 289.9, "spin–orbit shift": 0.0, "PBE0-D3(BJ) zero-point energy": -14.4, "heating to 298 K": -1.9}, "PBE0-D3(BJ)_entropy_at_298_K_J_per_mol_K": -3, "ωB97M-V_Gibbs_energy_at_1_bar_kJ_per_mol": {"298 K": 274, "500 K": 275, "700 K": 275}, "D3(BJ)_dispersion's_part_of_PBE0's_value_kJ_per_mol": -4.2}, "saddle_in_PBE0-D3(BJ)": {"imaginary_wavenumber_cm⁻¹": 1170, "breaking": [{"bond": "C–H", "length_Å": 1.629, "order": 0.29}, {"bond": "N–C", "length_Å": 1.55, "order": 0.87}], "forming": [{"bond": "N–H", "length_Å": 1.165, "order": 0.57}], "moving_hydrogen's_intrinsic_charge_e": 0.28, "centre's_intrinsic_charge_e": 1.34, "atoms_Å": "Ti 0.000 0.000 0.000; C -1.301 -0.146 2.961; C -0.302 1.004 2.884; C 0.892 0.709 3.793; C -0.983 2.294 3.335; N 0.145 1.143 1.504; H -2.172 0.060 2.334; H -0.854 -1.087 2.630; H -1.645 -0.290 3.987; H 0.582 0.602 4.835; H 1.389 -0.212 3.482; H 1.623 1.519 3.736; H -1.835 2.520 2.692; H -1.335 2.214 4.366; H -0.285 3.134 3.282; H 0.637 2.020 1.374; C 0.780 -2.795 -1.814; C 1.403 -2.759 -0.425; C 1.151 -4.090 0.279; C 2.908 -2.518 -0.542; N 0.784 -1.689 0.352; H 1.244 -3.574 -2.422; H 0.912 -1.838 -2.323; H -0.290 -3.002 -1.752; H 1.594 -4.089 1.279; H 1.589 -4.919 -0.280; H 0.079 -4.270 0.381; H 3.097 -1.575 -1.057; H 3.367 -2.463 0.448; H 3.396 -3.321 -1.101; H 0.973 -1.834 1.340; C 2.695 1.785 -1.126; C 1.606 1.571 -2.169; C 2.184 0.833 -3.375; C 1.044 2.920 -2.614; N 0.540 0.774 -1.583; H 2.313 2.356 -0.276; H 3.533 2.340 -1.551; H 3.070 0.829 -0.755; H 2.966 1.424 -3.858; H 1.401 0.635 -4.110; H 2.613 -0.123 -3.070; H 0.248 2.778 -3.348; H 1.823 3.538 -3.066; H 0.625 3.457 -1.761; H -0.245 0.636 -2.267; C -2.383 0.619 -2.731; C -2.841 0.634 -1.280; C -4.243 0.094 -1.061; C -2.666 1.968 -0.580; N -1.842 -0.416 -0.728; H -1.590 -0.507 -1.862; H -2.105 1.598 -3.127; H -3.107 0.147 -3.397; H -4.370 -0.865 -1.569; H -4.470 -0.039 0.002; H -4.973 0.788 -1.479; H -2.846 1.892 0.495; H -3.371 2.687 -0.999; H -1.659 2.360 -0.730; H -2.321 -1.249 -0.402"}}, "rates": {"method": "Transition-state theory for this one path, with no tunnelling or recrossing. It's capped where the step or its reverse would outrun the collisions of hard spheres 5 Å across. It's the forward rate alone, in the high-pressure limit, so a small molecule at a reactor's pressure can be far slower, and a surface far faster. The rates aren't checked against measurements, and an error of 10 kJ/mol changes one 8-fold at 300 °C. The methods share their entropies, whose error can be tenfold too, and isn't in the spread.", "200 °C": {"log10_of_the_rate_per_s": {"ωB97M-V": -17.3, "PBE0-D3(BJ)": -15.5, "r²SCAN-D4": -14.7, "ωB97M(2)": -16.8}, "spread_across_methods_in_powers_of_ten": 2.6, "in_ωB97M-V": {"set_by": "the saddle", "ΔH_kJ_per_mol": 273, "log10_of_the_prefactor_of_exp(−ΔH/RT)_per_s": 12.8}}, "300 °C": {"log10_of_the_rate_per_s": {"ωB97M-V": -12.0, "PBE0-D3(BJ)": -10.5, "r²SCAN-D4": -9.8, "ωB97M(2)": -11.6}, "spread_across_methods_in_powers_of_ten": 2.2, "in_ωB97M-V": {"set_by": "the saddle", "ΔH_kJ_per_mol": 272, "log10_of_the_prefactor_of_exp(−ΔH/RT)_per_s": 12.8}}, "400 °C": {"log10_of_the_rate_per_s": {"ωB97M-V": -8.2, "PBE0-D3(BJ)": -7.0, "r²SCAN-D4": -6.4, "ωB97M(2)": -7.9}, "spread_across_methods_in_powers_of_ten": 1.8, "in_ωB97M-V": {"set_by": "the saddle", "ΔH_kJ_per_mol": 272, "log10_of_the_prefactor_of_exp(−ΔH/RT)_per_s": 12.9}}}, "species": [{"species": "Ti(NHtBu)4", "name": "tetrakis(tert-butylamido)titanium", "formula": "C16H40N4Ti", "spin": "singlet", "starts_relaxed": {"by the learned potential": 48, "by DFT, until clearly higher": 1}, "in_PBE0-D3(BJ)": {"bonds_to_the_centre": [{"ligand": "NHtBu", "count": 4, "distances_Å": {"Ti–N": 1.904}, "bond_order": 0.99, "relaxed_force_constant_N_per_m": 295, "ligand's_intrinsic_charge_e": -0.34}], "angles_degrees": {"N–Ti–N": [107, 114]}, "centre's_charge_e": {"intrinsic": 1.36, "Bader": 2.17}, "dipole_moment_D": 0.01, "highest_filled_level_eV": -6.06, "orbital_gap_eV": 5.2, "zero_point_energy_kJ_per_mol": 1445.2, "entropy_at_298_K_J_per_mol_K": 767, "strongest_harmonic_infrared_bands_[cm⁻¹,km/mol]": [[1008, 200], [1250, 726], [3037, 233], [3113, 194], [3127, 304]], "atoms_Å": "Ti 0.000 0.000 0.000; C -1.060 -0.401 3.137; C -0.440 0.975 2.930; C 0.706 1.170 3.922; C -1.501 2.050 3.164; N 0.080 1.070 1.573; H -1.842 -0.588 2.399; H -0.309 -1.188 3.037; H -1.498 -0.477 4.133; H 0.354 1.095 4.954; H 1.478 0.416 3.762; H 1.162 2.155 3.793; H -2.343 1.909 2.484; H -1.878 2.020 4.189; H -1.085 3.045 2.985; H 0.543 1.962 1.439; C 0.762 -2.701 -1.796; C 1.353 -2.781 -0.394; C 0.854 -4.050 0.296; C 2.878 -2.823 -0.489; N 0.928 -1.620 0.374; H 1.107 -3.539 -2.405; H 1.056 -1.773 -2.288; H -0.329 -2.733 -1.764; H 1.271 -4.129 1.303; H 1.144 -4.945 -0.260; H -0.234 -4.031 0.382; H 3.252 -1.939 -1.008; H 3.324 -2.844 0.508; H 3.218 -3.709 -1.030; H 1.278 -1.683 1.323; C 3.008 1.343 -0.530; C 2.088 1.543 -1.729; C 2.672 0.819 -2.942; C 1.972 3.035 -2.036; N 0.768 1.014 -1.416; H 2.649 1.901 0.336; H 4.017 1.689 -0.761; H 3.059 0.289 -0.254; H 3.647 1.229 -3.217; H 2.008 0.920 -3.805; H 2.793 -0.244 -2.731; H 1.319 3.200 -2.898; H 2.948 3.470 -2.265; H 1.545 3.565 -1.183; H 0.132 1.187 -2.187; C -3.533 -0.161 -2.176; C -3.001 0.263 -0.807; C -4.051 -0.044 0.261; C -2.713 1.759 -0.818; N -1.770 -0.463 -0.526; H -2.791 0.041 -2.950; H -4.453 0.373 -2.427; H -3.752 -1.232 -2.189; H -4.246 -1.119 0.309; H -3.703 0.281 1.242; H -4.996 0.461 0.045; H -2.275 2.075 0.130; H -3.633 2.324 -0.978; H -2.014 2.018 -1.615; H -1.939 -1.462 -0.565"}}, {"species": "Ti(NH2)(NHtBu)3", "name": "amidotris(tert-butylamido)titanium", "formula": "C12H32N4Ti", "spin": "singlet", "starts_relaxed": {"by the learned potential": 48, "by DFT, until clearly higher": 2}, "in_PBE0-D3(BJ)": {"bonds_to_the_centre": [{"ligand": "NH2", "count": 1, "distances_Å": {"Ti–N": 1.907}, "bond_order": 0.99, "relaxed_force_constant_N_per_m": 298, "ligand's_intrinsic_charge_e": -0.38}, {"ligand": "NHtBu", "count": 3, "distances_Å": {"Ti–N": 1.894}, "bond_order": 1.04, "relaxed_force_constant_N_per_m": 312, "ligand's_intrinsic_charge_e": -0.32}], "angles_degrees": {"N–Ti–N": [106, 107, 110, 111, 116]}, "centre's_charge_e": {"intrinsic": 1.36, "Bader": 2.17}, "dipole_moment_D": 0.13, "highest_filled_level_eV": -6.11, "orbital_gap_eV": 5.54, "zero_point_energy_kJ_per_mol": 1149.8, "entropy_at_298_K_J_per_mol_K": 685, "strongest_harmonic_infrared_bands_[cm⁻¹,km/mol]": [[694, 157], [1009, 122], [1250, 471], [3037, 175], [3128, 271]], "atoms_Å": "Ti 0.000 0.000 0.000; N -1.130 -1.427 0.568; H -1.915 -1.803 0.058; H -1.041 -1.915 1.448; C 0.553 0.922 -3.808; C -0.534 0.181 -3.028; C -1.886 0.398 -3.705; C -0.214 -1.309 -3.003; N -0.593 0.687 -1.663; H 0.352 1.996 -3.818; H 0.606 0.576 -4.843; H 1.528 0.765 -3.343; H -2.672 -0.121 -3.154; H -1.876 0.026 -4.732; H -2.136 1.462 -3.734; H -0.993 -1.863 -2.475; H -0.145 -1.702 -4.019; H 0.736 -1.497 -2.499; H -0.978 1.623 -1.642; C 2.145 -1.932 1.685; C 2.802 -1.309 0.461; C 4.028 -0.505 0.893; C 3.230 -2.415 -0.504; N 1.845 -0.428 -0.188; H 1.797 -1.156 2.371; H 2.852 -2.568 2.222; H 1.292 -2.545 1.388; H 3.741 0.278 1.598; H 4.498 -0.027 0.030; H 4.773 -1.145 1.371; H 3.696 -1.987 -1.396; H 2.361 -2.995 -0.820; H 3.951 -3.092 -0.040; H 2.283 0.057 -0.966; C 1.188 2.169 3.079; C 0.507 2.543 1.761; C 1.563 2.956 0.744; C -0.453 3.707 1.994; N -0.244 1.407 1.246; H 1.877 1.338 2.921; H 0.446 1.859 3.819; H 1.749 3.012 3.491; H 2.259 2.136 0.563; H 1.096 3.224 -0.206; H 2.128 3.817 1.107; H -0.948 3.984 1.062; H 0.075 4.582 2.381; H -1.224 3.433 2.720; H -1.094 1.273 1.785"}}, {"species": "Me2C=CH2", "name": "isobutene", "formula": "C4H8", "smiles": "C=C(C)C", "spin": "singlet"}], "run_times": ["search over shapes, conformers and spins, with the learned potential OrbMol-v2, 3 runs (12 to 61 atoms): 18 to 1,810 s each on 4 vCPUs (AMD EPYC, Intel Xeon).", "PBE0-D3(BJ) relaxations and vibrations, in the DFT code, 2 runs (49 to 61 atoms): 957 to 1,099 s each on 32 vCPUs (AMD EPYC, Intel Xeon).", "single points in four functionals, with PBE0's charges and bond orders, in the DFT code, 3 runs (49 to 61 atoms): 338 to 969 s each on 32 vCPUs (AMD EPYC, Intel Xeon).", "PBE0-D3(BJ) relaxations and vibrations, in the DFT code (12 atoms): 16 s on 4 vCPUs (AMD EPYC).", "single points in four functionals, with PBE0's charges and bond orders, in the DFT code (12 atoms): 53 s on 4 vCPUs (AMD EPYC).", "search for the saddle point, with the learned potential OrbMol-v2 (61 atoms): 6,516 s on 4 vCPUs (AMD EPYC).", "PBE0-D3(BJ) saddle search and vibrations, in the DFT code (61 atoms): 1,378 s on 32 vCPUs (Intel Xeon)."]}